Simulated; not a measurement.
{"formula": "BiMo2O7(O3)", "space_group": "P2_1/m", "property": "refractive index and optical absorption", "method": {"name": "r²SCAN+rVV10 by independent particles, moved to HSE06's gap, without excitons, local fields, phonons or spin–orbit coupling", "program": "dft", "known_error": "We have no test on magnets, and in our tests on 54 other crystals with direct gaps over 1.2 eV, it missed the refractive index measured below the gap by 3% on average."}, "notes": ["In a magnet one shift for all transitions is crude, and those within an ion's own shell, which colour many such crystals, are missing. Local fields would lower the index and the absorption most for light polarised perpendicular to its layers. In our tests on four layered semiconductors, that index less the one within the layers was 0.2 to 0.6 too high, so a large birefringence may be half the real one, and a small one many times too small or of the wrong sign. If p, d or f levels of Bi form a band edge, spin–orbit coupling mixes them, which can brighten a weak or forbidden transition, though not one that parity forbids, and can shrink the spread between polarisations.", "Local fields, which are strong in an O–O pair, would lower the index most along its bond, and can halve the birefringence.", "The onsets share the error of HSE06's gap. We have no test on such magnets, and in our tests on 44 magnetic insulators of 3d metals HSE06 missed the measured gap by 0.7 eV on average.", "Coordinates of k are in the reciprocal axes of the conventional cell.", "The remaining notes are on the crystal's structure and ground state.", "r²SCAN+rVV10 can choose the wrong magnetic order, or give one to a crystal that really has none."], "caution": "Some of these results are doubtful; see the notes after them.", "structure": {"cell": {"a": 5.701, "b": 11.502, "c": 6.155, "beta": 115.14}, "sites": [["Bi", "2e", 0.2461, 0.25, 0.1433], ["Mo", "4f", 0.4087, 0.596, 0.2952], ["O", "2e", 0.5148, 0.25, 0.5536], ["O", "2e", 0.9468, 0.25, 0.4288], ["O", "4f", 0.0144, 0.154, 0.3453], ["O", "4f", 0.079, 0.6168, 0.1369], ["O", "4f", 0.4479, 0.0662, 0.3382], ["O", "4f", 0.4498, 0.1243, 0.8942]], "relaxed_in": "r²SCAN+rVV10", "starting_structure": "a calculated one from the Alexandria database"}, "values": {"refractive_index_at_long_wavelengths": 2.11, "electronic_permittivity": 4.44, "refractive_index_at_589_nm": 2.18, "refractive_index_at_589_nm_by_polarisation": {"at 50° from c": 2.08, "at 24° from a": 2.17, "along b": 2.28}, "birefringence_at_long_wavelengths": 0.171, "birefringence_at_589_nm": 0.205, "abbe_number": 22, "onset_of_direct_absorption_at_1_per_μm_eV": 4.03, "onset_above_band_gap_eV": 0.82, "onset_of_direct_absorption_at_10_per_μm_eV": 4.07, "direct_absorption_at_589_nm_per_μm": 0, "efficiency_of_an_ideal_solar_cell_0.5_μm_thick_by_direct_absorption_percent": 0.3}, "ground_state": {"method": "r²SCAN+rVV10", "program": "dft", "energy_above_hull_meV_per_atom": 133, "magnetic_order": "ferromagnetic", "kind_of_order_is_decided_in_this_method": false}, "notes_on_the_results": {"notes": ["Every transition is moved up by 1.35 eV, which makes the least direct gap 3.47 eV, as in HSE06. The band gap in HSE06 is 3.20 eV, and without a phonon or the flip of a spin nothing is absorbed between the two.", "The transition across r²SCAN+rVV10's least direct gap, at a point near k = (0, 0.44, 0), is forbidden or nearly so: its Kane energy 2|p|²/m is under 0.01 eV. The first transition at that point whose mean Kane energy is 1 eV or more lies 1.29 eV higher.", "Direct absorption that is under 1 per μm, but can still matter in a thick piece, begins at the least direct gap of 3.47 eV.", "Some polarisation reaches 1 per μm at 3.54 eV, but from 3.67 to 4.02 eV none does, and only at 4.44 eV do they all. The first polarisation lies at 13° from c and the last at 32° from a, 46° apart. In between, the strongest absorption falls back to 0.20 per μm, at 3.81 eV.", "Up to 10 eV, the mean ε₂, smoothed, has 5 peaks, of which the lowest in energy and the most prominent are 2.3 at 4.2 eV, 5.1 at 5.8 eV, 5.2 at 6.4 eV and 7.0 at 7.6 eV.", "A weaker band lies below the main absorption, and the onset at 1 per μm may be either's.", "The remaining notes are on the crystal's structure and ground state.", "The magnetic order is undecided, since the lowest states are too close to rank with confidence.", "Where a spin is spread over several atoms, as here, the gap in r²SCAN+rVV10 was typically about half of HSE06's in our tests."]}, "run_times": {"this_property": ["HSE06 single point with band energies (26 atoms, 20 k-points, bands at 8 k-points, spin-polarised): 75 s on 16 vCPUs (AMD EPYC).", "r²SCAN+rVV10 single point with independent-particle optics, 2 runs (26 atoms, 126 k-points, spin-polarised): 50 s (1 k-point for the optics, 58 empty bands) and 18 min (99 empty bands) on 16 vCPUs (AMD EPYC).", "Together these used 5.4 vCPU-hours."]}}